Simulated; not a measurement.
{"formula": "Sr2RhIrGa4", "space_group": "Amm2", "property": "Mössbauer parameters", "of": {"nucleus": "193Ir"}, "method": {"name": "r²SCAN", "program": "dft", "known_error": "These runs use's own PAW data, which differ from the ground state's."}, "notes": ["Spin–orbit coupling is left out, which can move the gradients at and beside Ir. In our tests it moved some heavy elements' by next to nothing, and Bi's in Bi₂Se₃ by over half."], "values": {"sites": {"Ir": {"isomer_shift_mm_per_s": 0.75, "quadrupole_splitting_mm_per_s": 2.85, "Vzz_1e21_V_per_m2": 18.5, "asymmetry": 0.04, "Vzz_axis": "along c"}}}, "structure": {"cell": {"a": 7.284, "b": 4.17, "c": 11.255}, "sites": [["Sr", "2a", 0, 0, 0], ["Sr", "2b", 0.5, 0, 0.1082], ["Rh", "2a", 0, 0, 0.2694], ["Ir", "2b", 0.5, 0, 0.8368], ["Ga", "4c", 0.1915, 0, 0.7281], ["Ga", "4c", 0.3072, 0, 0.3786]], "relaxed_in": "r²SCAN", "starting_structure": "a calculated one from the Open Quantum Materials Database"}, "ground_state": {"method": "r²SCAN", "program": "dft", "energy_above_hull_meV_per_atom": 44, "magnetic_order": "none"}, "notes_on_the_results": {"notes": ["The parameters are for atoms at rest. Velocities are for the γ ray of 73 keV. The splitting has the sign of eQVzz, for the ground level's tabulated quadrupole moment Q of +751 mb (Stone, IAEA, INDC(NDS)-0833, 2021).", "By Löwdin's projections in the DFT code, Ir's d orbitals hold 8.16 electrons, and dxy + dx²−y² − (dxz + dyz)/2 − dz² is −0.12, with z along the axis of Vzz. These counts move charge from anions to cations, so they compare only between sites with like neighbours, and to about 0.03 electron. A positive imbalance makes Vzz more positive, but uneven p orbitals, which aren't counted, often outweigh it.", "The isomer shift is against Ir metal, from the density at the nucleus by a straight line that is fitted to the measured shifts of 7 sites. So few sites make the known error itself unsure, and five of them are complex ions, which we calculated in salts of our own choice."]}, "run_times": {"this_property": ["r²SCAN single point with electric field gradients (8 atoms, 2,400 k-points): 4.5 min on 4 vCPUs (Intel Xeon).", "r²SCAN single point with electric field gradients on a coarser k-mesh as a check (8 atoms, 1,080 k-points): 67 s on 4 vCPUs (Intel Xeon).", "r²SCAN single point (8 atoms, 540 k-points): 59 s on 4 vCPUs (AMD EPYC).", "Together these used 27 vCPU-minutes."]}}